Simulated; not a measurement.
{"conductor": "MoP (WC type)", "space_group": "P-6m2 (187)", "shape": "a free-standing (0001) film with both faces ending in P", "atoms_in_the_bare_cut's_repeat": "Mo2P3", "nominal_thickness_nm_at_r²SCAN's_lattice": 0.8, "series": ["The (0001) films of MoP (WC type) with both faces ending in P", "Conductors' bare films of about 0.7 nm in thickness"], "about": "The ballistic conductance counts the channels that are open along the current, with the atoms at rest. It's the most that this perfect periodic structure could pass, with ideal contacts, and isn't a resistivity: a real line conducts far less once it's longer than a mean free path, and roughness can scatter its surface's states most.", "method": "Plane-wave PAW DFT in VASP, in r²SCAN, PBEsol, RPBE and PBEsol+SOC, at 450 eV, with the datasets P and Mo_pv, about 15 Å of vacuum and no dipole correction. The structure is r²SCAN's, and in PBEsol and RPBE it's scaled evenly to that method's own bulk volume, without being relaxed again. PBEsol+SOC adds spin–orbit coupling to PBEsol's converged potential, without further self-consistency. The self-consistent run, which gives the work function, has a Gaussian smearing of 0.06 eV, and k-points that span 60 Å or more. In its fixed potential we took the bands and their slopes at 860 k-points in r²SCAN, on a mesh that is 3 times as fine near the Fermi level. Our own script then continued each level linearly across its cell of that mesh, found the chemical potential at 300 K, and averaged the number of open channels over the electrons' energies. The bulk's values are calculated likewise, along the same direction. The nominal thickness is that of a layer that holds the conductor's atoms at the bulk's mean volume for an atom. The excess energy is at 0 K, over as much of the bulk crystal as its atoms make, with the rest as black P. That is a lower bound, as the conductor may form a richer compound before it can stand beside that element. That element is as each method relaxes it, and with no dispersion its layers can drift far apart, in RPBE above all. 1 fΩ m² is 10⁻¹⁵ Ω m², and one quantum is 77.5 µS.", "structure_found_by": "It's a flat cut through the crystal. It keeps r²SCAN's bulk lattice along its plane, in the shortest repeat. PBEsol relaxed all its atoms, both as cut and from a shaken start with no symmetry. The shaken one ended no lower, to within 4 meV, so r²SCAN then relaxed the other. Longer repeats and other packings weren't searched, so it needn't be the lowest form, and a real film might reconstruct or break up. r²SCAN's relaxation has 0.1 eV of smearing, and k-points that span 40 Å or more. With those it also tried a start with parallel moments and one with mixed signs. No moment of 0.1 μB stayed that lowers the cell by 3 meV, so the final runs start with no spin.", "tests": "Our sums gave free electrons' exact conductance within 1% in one, two and three dimensions, but they can miscount at a node or a small gap, usually upwards, unless the mesh there is very fine. Several metals' bulk conductances are within about 1% of those that a second code, our DFT code, gave by another method, and CoSi's and CuAl2's within 3%. A finer mesh moved most tested bulks' by at most about 1%. In seven films, of Cu, Ru, Mo, NiAl, MoP, CoSi and NbAs, a cutoff of 600 eV, 5 Å more vacuum, denser k-points or a finer mesh for the bands moved r²SCAN's conductance by at most 1.1%, its excess energy by 0.4% and its work function by 0.03 eV (0.7%). ", "lab_check": "The conductance hasn't been checked against measurements. The work functions missed our check, on 24 clean faces of ten elements, in films of 1.5 nm or more, against Derry, Kern and Worth's recommended values (as arXiv:1902.07811 quotes them). On average r²SCAN's were 0.28 eV (5.9%) off, PBEsol's 0.20 eV (4.2%) and RPBE's 0.41 eV (8.7%), mostly too low, where our mark was 5%. Their changes between faces were 38 to 43% off, against a mark of 35%, though about 89% had the right sign.", "results": {"r²SCAN": {"ballistic_conductance_along": {"[11-20]": {"in_quanta_of_2e2_over_h_per_nm_of_width": 8.48, "per_area_of_the_cross_section_per_fOhm_m2": 0.826, "the_bulk's_per_fOhm_m2": 0.6, "over_the_bulk's": 1.38, "quanta_with_the_chemical_potential_shifted_by_eV": {"-0.2": 11.4, "-0.1": 11.2, "+0.1": 5.8, "+0.2": 3.96}, "conductivity_over_the_bulk's_if_all_states_had_one_lifetime": 0.61}, "[1-100]": {"in_quanta_of_2e2_over_h_per_nm_of_width": 8.29, "per_area_of_the_cross_section_per_fOhm_m2": 0.808, "the_bulk's_per_fOhm_m2": 0.593, "over_the_bulk's": 1.36, "quanta_with_the_chemical_potential_shifted_by_eV": {"-0.2": 11.1, "-0.1": 11.0, "+0.1": 5.78, "+0.2": 3.93}, "conductivity_over_the_bulk's_if_all_states_had_one_lifetime": 0.61}}, "density_of_states_at_the_chemical_potential_per_eV_and_atom_of_the_conductor": 1.06, "the_bulk's_density_of_states": 0.369, "work_function_eV": 5.65, "excess_energy_eV_per_atom": 0.336, "excess_energy_per_nominal_surface_J_m2": 1.48}, "PBEsol": {"lengths_scaled_by": 0.993, "ballistic_conductance_along": {"[11-20]": {"in_quanta_of_2e2_over_h_per_nm_of_width": 8.68, "per_area_of_the_cross_section_per_fOhm_m2": 0.852, "the_bulk's_per_fOhm_m2": 0.628, "over_the_bulk's": 1.36, "quanta_with_the_chemical_potential_shifted_by_eV": {"-0.2": 11.3, "-0.1": 11.0, "+0.1": 5.62, "+0.2": 3.56}, "conductivity_over_the_bulk's_if_all_states_had_one_lifetime": 0.586}, "[1-100]": {"in_quanta_of_2e2_over_h_per_nm_of_width": 8.67, "per_area_of_the_cross_section_per_fOhm_m2": 0.851, "the_bulk's_per_fOhm_m2": 0.62, "over_the_bulk's": 1.37, "quanta_with_the_chemical_potential_shifted_by_eV": {"-0.2": 11.0, "-0.1": 10.9, "+0.1": 5.56, "+0.2": 3.54}, "conductivity_over_the_bulk's_if_all_states_had_one_lifetime": 0.586}}, "density_of_states_at_the_chemical_potential_per_eV_and_atom_of_the_conductor": 1.1, "the_bulk's_density_of_states": 0.384, "work_function_eV": 5.52, "excess_energy_eV_per_atom": 0.347, "excess_energy_per_nominal_surface_J_m2": 1.55}, "RPBE": {"lengths_scaled_by": 1.0061, "ballistic_conductance_along": {"[11-20]": {"in_quanta_of_2e2_over_h_per_nm_of_width": 8.43, "per_area_of_the_cross_section_per_fOhm_m2": 0.817, "the_bulk's_per_fOhm_m2": 0.604, "over_the_bulk's": 1.35, "quanta_with_the_chemical_potential_shifted_by_eV": {"-0.2": 11.2, "-0.1": 11.1, "+0.1": 5.4, "+0.2": 3.52}, "conductivity_over_the_bulk's_if_all_states_had_one_lifetime": 0.6}, "[1-100]": {"in_quanta_of_2e2_over_h_per_nm_of_width": 8.36, "per_area_of_the_cross_section_per_fOhm_m2": 0.81, "the_bulk's_per_fOhm_m2": 0.597, "over_the_bulk's": 1.36, "quanta_with_the_chemical_potential_shifted_by_eV": {"-0.2": 11.0, "-0.1": 10.9, "+0.1": 5.36, "+0.2": 3.47}, "conductivity_over_the_bulk's_if_all_states_had_one_lifetime": 0.6}}, "density_of_states_at_the_chemical_potential_per_eV_and_atom_of_the_conductor": 1.15, "the_bulk's_density_of_states": 0.408, "work_function_eV": 5.43, "excess_energy_eV_per_atom": 0.275, "excess_energy_per_nominal_surface_J_m2": 1.2}, "PBEsol+SOC": {"lengths_scaled_by": 0.993, "ballistic_conductance_along": {"[11-20]": {"in_quanta_of_2e2_over_h_per_nm_of_width": 8.29, "per_area_of_the_cross_section_per_fOhm_m2": 0.814, "the_bulk's_per_fOhm_m2": 0.627, "over_the_bulk's": 1.3, "quanta_with_the_chemical_potential_shifted_by_eV": {"-0.2": 10.5, "-0.1": 9.91, "+0.1": 5.69, "+0.2": 3.53}, "conductivity_over_the_bulk's_if_all_states_had_one_lifetime": 0.537}, "[1-100]": {"in_quanta_of_2e2_over_h_per_nm_of_width": 8.21, "per_area_of_the_cross_section_per_fOhm_m2": 0.806, "the_bulk's_per_fOhm_m2": 0.619, "over_the_bulk's": 1.3, "quanta_with_the_chemical_potential_shifted_by_eV": {"-0.2": 10.3, "-0.1": 9.77, "+0.1": 5.61, "+0.2": 3.48}, "conductivity_over_the_bulk's_if_all_states_had_one_lifetime": 0.537}}, "density_of_states_at_the_chemical_potential_per_eV_and_atom_of_the_conductor": 1.09, "the_bulk's_density_of_states": 0.385}}, "agreement_on_the_conductance_per_area": {"[11-20]": {"range_across_methods_as_percent_of_their_mean": 5, "it_is": "above the bulk's in every method"}, "[1-100]": {"range_across_methods_as_percent_of_their_mean": 5, "it_is": "above the bulk's in every method"}}, "inside_the_film": {"about": "In r²SCAN. The shares of the conductance along [11-20] weigh each state by its projections on the atoms' spheres, which favour d orbitals.", "layers": 5, "spacings_of_the_top_layers_in_the_bulk_and_here_A": [[1.59, 1.531], [1.59, 1.616], [1.59, 1.616]], "percent_of_the_conductance_by_layer_from_the_top": [["P", 13.8], ["Mo", 33.6], ["P", 5.2], ["Mo", 33.6], ["P", 13.8]]}, "structure_in_r²SCAN": {"repeat_A": [[3.2359, 0.0, 0.0], [1.618, 2.8024, 0.0]], "currents'_directions": {"[11-20]": [1.0, 0.0, 0.0], "[1-100]": [0.0, -1.0, 0.0]}, "atoms_A": [["P", 1.618, 0.934, 7.553], ["Mo", 4.854, 2.802, 9.084], ["P", 1.618, 0.934, 10.7], ["Mo", 4.854, 2.802, 12.316], ["P", 1.618, 0.934, 13.847]]}, "run_times": ["r²SCAN relaxation of a bulk crystal, in VASP, 3 runs (2 to 4 atoms): 23 to 117 s each on 16 vCPUs (AMD EPYC, Intel Xeon).", "r²SCAN bands of a bulk crystal, in VASP (2 atoms): 307 s on 16 vCPUs (AMD EPYC).", "PBEsol relaxation of a bulk crystal, in VASP, 4 runs (2 to 4 atoms): 12 to 223 s each on 16 vCPUs (AMD EPYC).", "PBEsol bands of a bulk crystal, in VASP (2 atoms): 85 s on 16 vCPUs (Intel Xeon).", "RPBE relaxation of a bulk crystal, in VASP, 3 runs (2 to 4 atoms): 9 to 431 s each on 16 vCPUs (AMD EPYC).", "RPBE bands of a bulk crystal, in VASP (2 atoms): 112 s on 16 vCPUs (AMD EPYC).", "PBEsol bands with spin–orbit coupling of a bulk crystal, in VASP (2 atoms): 344 s on 16 vCPUs (AMD EPYC).", "PBEsol relaxation of a film, in VASP, 2 runs (5 atoms): 38 to 126 s each on 16 vCPUs (AMD EPYC).", "r²SCAN relaxation of a film, in VASP (5 atoms): 106 s on 16 vCPUs (Intel Xeon).", "r²SCAN single point of a film, in VASP, 2 runs (5 atoms): 164 to 303 s each on 16 vCPUs (AMD EPYC).", "r²SCAN bands of a film, in VASP (5 atoms): 698 s on 16 vCPUs (AMD EPYC).", "r²SCAN single point of a bulk crystal, in VASP, 2 runs (2 to 4 atoms): 59 to 174 s each on 16 vCPUs (AMD EPYC, Intel Xeon).", "r²SCAN relaxation of a bulk crystal, in VASP, which ended unfinished (4 atoms): 473 s on 16 vCPUs (Intel Xeon).", "PBEsol bands of a film, in VASP (5 atoms): 421 s on 16 vCPUs (AMD EPYC).", "PBEsol single point of a bulk crystal, in VASP, 2 runs (2 to 4 atoms): 16 to 140 s each on 16 vCPUs (AMD EPYC, Intel Xeon).", "RPBE bands of a film, in VASP (5 atoms): 578 s on 16 vCPUs (AMD EPYC).", "RPBE single point of a bulk crystal, in VASP, 2 runs (2 to 4 atoms): 16 to 92 s each on 16 vCPUs (AMD EPYC).", "RPBE relaxation of a bulk crystal, in VASP, which ended unfinished, 6 runs (4 atoms): 232 to 405 s each on 16 vCPUs (AMD EPYC, Intel Xeon).", "PBEsol bands with spin–orbit coupling of a film, in VASP (5 atoms): 2,206 s on 16 vCPUs (AMD EPYC)."]}